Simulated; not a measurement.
{"formula": "Sr2Pd4Ge3Si", "space_group": "P-4m2", "property": "plasma frequency and Fermi velocity", "method": {"name": "r²SCAN", "program": "The DFT code and BoltzTraP2 26.3.1", "known_error": "In our tests on 28 metals, its plasma frequencies missed the measured ones by 13% in the median and were mostly too high, most of all in the magnets Fe and FeSn, at 1.7 and 2.6 times the measured."}, "notes": ["BoltzTraP2 interpolated the bands from 660 irreducible k-points. The sums over the Fermi surface are at 300 K, without spin–orbit coupling. The plasma frequency is Drude's, unscreened. All electrons are taken to have one mean free path λ, which isn't calculated. Correlations that make electrons heavier are left out."], "values": {"plasma_frequency_eV": 5.08, "rms_fermi_velocity_1e5_m_per_s": 6.64, "resistivity_times_mean_free_path_1e-16_ohm_m2": 12.9, "lowest_plasma_frequency_eV": 3.25, "highest_plasma_frequency_eV": 5.79, "resistivity_times_mean_free_path_along_best_axis_1e-16_ohm_m2": 9.73, "resistivity_times_mean_free_path_along_worst_axis_1e-16_ohm_m2": 36.7}, "structure": {"cell": {"a": 4.358, "c": 10.258}, "sites": [["Sr", "2g", 0, 0.5, 0.2544], ["Pd", "1a", 0, 0, 0], ["Pd", "1b", 0.5, 0.5, 0], ["Pd", "2g", 0, 0.5, 0.6205], ["Ge", "1c", 0.5, 0.5, 0.5], ["Ge", "2g", 0, 0.5, 0.8743], ["Si", "1d", 0, 0, 0.5]], "relaxed_in": "r²SCAN", "starting_structure": "a calculated one from the Alexandria database"}, "ground_state": {"method": "r²SCAN", "program": "dft", "energy_above_hull_meV_per_atom": 33, "magnetic_order": "none"}, "notes_on_the_results": {"notes": ["The plasma frequency is 5.79 eV in the ab plane and 3.25 along c, with a root mean square of 5.08. On their own k-mesh, these sums have 0.44 states per eV and atom at the Fermi level.", "The resistivity times λ is 9.73 × 10⁻¹⁶ Ω m² in the ab plane and 36.7 along c, with a harmonic mean of 12.9."]}, "run_times": {"this_property": ["r²SCAN single point with band energies (10 atoms, 256 k-points, bands at 50 k-points): 34 s on 4 vCPUs (AMD EPYC).", "r²SCAN single point with band energies, 6 runs (10 atoms, 256 k-points): from 18 s (bands at 115 k-points) to 40 s (bands at 320 k-points) on 16 vCPUs (AMD EPYC), summing to 3.0 min.", "BoltzTraP2, band interpolation and Boltzmann transport, 4 runs (10 atoms, 7 bands): from 5 s (50 irreducible k-points) to 9 s (660 irreducible k-points) on 4 vCPUs (AMD EPYC), summing to 28 s.", "Together these used 53 vCPU-minutes."]}}